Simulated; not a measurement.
{"formula": "Si3N4", "space_group": "P31c", "property": "point defect", "of": {"defect": "V on Si's site", "site": ["Si", "6c", 0.082, 0.5125, 0]}, "method": {"name": "HSE06 supercell at one k-point, with the atoms relaxed from where r²SCAN left them after a search in PBEsol, and corrected for its size, with r²SCAN's changes of energy in a larger supercell of 168 atoms", "program": "VASP 6.6.1, with our DFT code for the band gap and the permittivities, and pydefect 0.10.1 for the correction", "known_error": "Twelve levels of V to Ni in five semiconductors, none an oxide or halide, lay 0.2 eV too near the valence band on average and up to 0.75; those tests had no larger supercell and no relaxation in the hybrid. This method failed a later check on 3d metals on a host atom's site, though it would have passed without the cases in Ge. It missed 10 of 29 measured levels, and we allowed at most a fifth. With each missed one put at a band edge, it was off by 22% of the gap on average, and a guess of mid-gap by 22%. That leaves out 16 more, which it hadn't settled or hadn't been run for. Of the 14 in hosts other than Ge it missed 1, and was off by 9%, against that guess's 22%."}, "notes": ["Where V has a partly filled d or f shell, its levels are less sure, since its starting structures and spins come from semilocal functionals, and a hybrid too can misplace such a shell.", "Only the nearest neighbours are listed, so longer bonds may be left out. An element's sites are numbered in the order in which the structure lists them.", "The remaining notes are on the crystal's structure and ground state.", "The gap in r²SCAN is typically 20 to 30% too narrow, by our tests."], "caution": "Some of these results are doubtful; see the notes after them.", "structure": {"cell": {"a": 7.752, "c": 5.62}, "sites": [["Si", "6c", 0.082, 0.5125, 0], ["Si", "6c", 0.0863, 0.8329, 0.2921], ["N", "2a", 0, 0, 0.2927], ["N", "2b", "1/3", "2/3", 0.9444], ["N", "6c", 0.0034, 0.6852, 0.0386], ["N", "6c", 0.0455, 0.3902, 0.2727]], "relaxed_in": "r²SCAN", "starting_structure": "a calculated one from the Materials Project"}, "values": {"host_band_gap_eV": 6.13, "stable_charges": [1, 0, -1, -2], "transition_levels": [{"charges": "+1/0", "above_valence_band_eV": 1.3, "below_conduction_band_eV": 4.84}, {"charges": "0/-1", "above_valence_band_eV": 2.69, "below_conduction_band_eV": 3.44}, {"charges": "-1/-2", "above_valence_band_eV": 5.58, "below_conduction_band_eV": 0.55}], "capture_of_a_carrier": {"charge_before": 0, "captures": "electron", "zero_phonon_line_eV": 3.44, "relaxation_energy_eV": 0.79, "mean_phonon_energy_meV": 113, "huang_rhys_factor": 7.1, "classical_barrier_to_nonradiative_capture_eV": 2.21, "emission_peak_if_radiative_eV": 2.65, "emission_width_at_300_K_eV": 0.71}}, "ground_state": {"method": "r²SCAN", "program": "our DFT code", "energy_above_hull_meV_per_atom": 0, "magnetic_order": "none"}, "notes_on_the_results": {"notes": ["Charges from +1 to −3 were calculated, in a supercell of 84 atoms whose images lie 9.6 Å apart. There, at one mean-value k-point, away from Γ, VASP relaxed 73 defect structures with PBEsol, and then, with r²SCAN, the best at each charge that the defect held. A relaxation stops, often at its first step in the second functional, once it is predicted to gain under 4 meV more in the first or 8 meV in the second, and that gain is counted. One that runs out of steps may have up to 50 meV left. The size correction (after Kumagai and Oba) uses a static permittivity of 7.6 to 7.8 by axis. Each of two sites of Si had its own search through the charges. The numbers here are for the site Si1, on which the defect costs least in r²SCAN, to within 0.05 eV, at a charge of 0.", "VASP then relaxed the perfect cell and five of the defect's structures in HSE06, on the same lattice. The perfect cell's atoms moved by up to 0.01 Å, which gained 0.00 eV, and the defect's structures were given the same moves beforehand. The valence-band top is the perfect cell's highest level, moved by r²SCAN's step from its k-point to the true top, and the gap of 6.1 eV is HSE06's by our DFT code.", "With r²SCAN, VASP also relaxed the states that are stable or nearly so in a larger supercell, of 168 atoms whose images lie 13.4 Å apart, and corrected them likewise. That changed their energies by −0.01 eV at +1, −0.01 eV at 0, −0.03 eV at −1, −0.10 eV at −2 and +0.05 eV at −3. HSE06 wasn't run in that cell, and its energies at those charges are given the same changes.", "As the Fermi level rises through the gap, the defect's charge goes from +1 to 0, then −1, then −2. (+1/0) lies 1.30 eV above the valence-band top and 4.84 eV below the conduction-band bottom. (0/−1) lies 2.69 eV above the valence-band top and 3.44 eV below the conduction-band bottom. (−1/−2) lies 5.58 eV above the valence-band top and 0.55 eV below the conduction-band bottom.", "Counting from the valence-band top, the study from r²SCAN's energies, in the same gap, has (+1/0) at 1.81 eV; (0/−1) at 3.06 eV; (−1/−2) at 5.74 eV.", "At a charge of +1, it has 4 N at 1.80 Å, where Si had 4 N at 1.74 Å. At a charge of 0, with one unpaired electron and 91% of the atoms' spin on one V, it has 4 N at 1.82 to 1.87 Å, where Si had 4 N at 1.74 Å. At a charge of −1, with two unpaired electrons and 95% of the atoms' spin on one V, it has 4 N at 1.88 to 1.99 Å, where Si had 4 N at 1.74 Å. At a charge of −2, with three unpaired electrons and 95% of the atoms' spin on one V, it has 4 N at 1.96 to 2.07 Å, where Si had 4 N at 1.74 Å, and lies 0.3 Å off the site.", "The defect's own relaxation in HSE06 gained 0.01 eV at +1, 0.01 eV at 0, 0.01 eV at −1, 0.01 eV at −2 and 0.02 eV at −3.", "At a charge of 0 the defect can capture an electron from the conduction-band bottom, which frees 3.44 eV. The atoms then move, by 1.0 amu^½ Å in mass-weighted distance, and give 0.79 eV to phonons, so the emission peaks at 2.65 eV. Of that relaxation, 0.24 eV is the correction for the cell's size, mostly for the ions' polarisation beyond it. The motion and its forces are only those within the cell. By the forces that set off that motion, the phonons' mean energy is 113 meV, and so the Huang–Rhys factor is 7.1. That makes the band 0.70 eV wide at half its height in the cold, and 0.71 eV at 300 K. The two states' parabolas cross 2.2 eV up, which is the classical barrier to capture without light. Any error in HSE06's gap passes into these energies. Stiff modes rule the phonons' mean energy, so the Huang–Rhys factor is a lower bound. This isn't the light of a transition within V's own d or f shells, which wasn't calculated. In our one test, HSE06 put the emission of C in GaN 0.6 eV too low.", "The levels on the other site are only for information, and are from r²SCAN's energies in the first supercell, counted from HSE06's valence-band top. On Si2 it costs 0.30 eV more in mid-gap, and has (+1/0) at 1.92 eV; (0/−1) at 3.10 eV; (−1/−2) at 5.57 eV; (−2/−3) at 6.13 eV.", "In the study in r²SCAN, the last electron at a charge of −2 is bound hardly more deeply, if at all, than one that traps itself in the perfect crystal, which gains 0.36 eV with its self-interaction avoided. So it may belong or pass to the host, and that charge may not be stable. HSE06 often makes so wide a gap too narrow, by a few tenths of an eV or, in the widest, by over 2 eV, so levels may lie further from one edge or both than is given, and one just inside the true gap may be missed.", "Another form of this crystal is 3 meV per atom lower, so this one may be unstable to a distortion that this supercell can't hold.", "The functionals r²SCAN, HSE06 and DD-RSH-CAM agree that this defect can turn positive (a donor level) or negative (an acceptor level), and that it is stable at a charge of +1, 0, −1 and −2. A level counts here however deep it is, and needn't dope the crystal. Of the levels that can be compared, (+1/0) differs most: r²SCAN, HSE06 and DD-RSH-CAM put it 30%, 21% and 15% of the way up their gaps, and differ by 15% of the gap. These results aren't independent: each hybrid starts from r²SCAN's structures and spins and tries no other charge, and r²SCAN takes HSE06's band edges.", "Across a series of dopants on Si's site in this crystal, r²SCAN, HSE06 and DD-RSH-CAM mostly agree on the trend of the levels that all three give as values. Among 11 dopants, 38 pairs of those levels have the same charges and lie at least 5% of the gap apart in some functional, and all three put 37 of these pairs in the same order. That leaves out any level that one of them doesn't settle, on which they may agree less. On whether a dopant can turn positive, negative, both or neither anywhere in the gap, they agree for 6 of the 7 whose stable charges all three give."]}, "run_times": {"this_property": ["Our DFT code, r²SCAN single point (28 atoms, 36 k-points): 8 s on 4 vCPUs (AMD EPYC).", "Our DFT code, HSE06 single point with band energies (28 atoms, 24 k-points, bands at 1 k-point): 51 s on 16 vCPUs (AMD EPYC).", "Our DFT code, r²SCAN single point with band energies (28 atoms, 80 k-points, bands at 4 k-points): 10 s on 4 vCPUs (AMD EPYC).", "Our DFT code, r²SCAN DFPT Γ-point phonons, permittivity and Born charges with their ground state (28 atoms, 36 k-points, further k-points of its own for the field's response): 52 s on 16 vCPUs (AMD EPYC).", "pydefect, finite-size charge corrections, 87 runs: 2 to 4 s each on 4 vCPUs, summing to 3.1 min.", "Its runs, timed or not, include those on the perfect crystal, and the semilocal search for the defect's structures."]}}